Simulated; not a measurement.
{"formula": "TmCo12B6", "space_group": "R-3m", "property": "relaxed structure and formation energy", "method": {"name": "r²SCAN", "program": "our DFT code", "known_error": "On magnetic metals in our tests, it missed measured formation enthalpies by 0.08 eV per atom and volumes by 2% on average. Its competing phases and elements may have used one too. Put on one zero, their energies agreed within 0.13 meV per atom in nine of ten, but about one magnetic run in fifty ended in another state."}, "notes": ["A learned potential took the relaxation's first steps, and DFT finished it. No distortion of lower symmetry was looked for, except any that an order of spins or orbitals brings, so the crystal may be unstable against one.", "The hull is built from a list of measured and predicted phases of these elements, in the same method. Most of those were relaxed by a learned potential and then loosely by DFT, which in a few left the potential's cell as it was.", "The states at the Fermi level are averaged over about 0.1 eV.", "A label such as Co1 counts that element's sites, in the structure's order.", "Our list of phases has no other structure of this formula, so none was compared.", "Tm is calculated as trivalent, with its 4f electrons held in the core, so their moment and levels are left out. Its PAW file is pslibrary's, regenerated with an added f projector that was set by agreement with VASP.", "Holding 4f in the core leaves false steps in formation energy from one lanthanide to the next. The energy above the hull mostly cancels these steps. r²SCAN puts the magnetic metals Cr, Fe and Co too low in energy beside many of their compounds, so one that has been made can seem unstable, most of all where that element is among its competing phases. In our tests, the formation energies of CoSb, Co₂P, Zr₂Co, HfCo₂, FeGe, FeSi and Cr₃Si lay about 0.1 to 0.2 eV per atom above measured ones, but those of Pt's alloys with Cr or Fe (CrPt₃, FePt, FePt₃ and Fe₃Pt) lay about as far below. A frozen 4f shell overstates the lanthanides' contraction.", "r²SCAN can give a metal moments that are too large, or that the real one lacks, and can choose the wrong order."], "caution": "Some of these results are doubtful; see the notes after them.", "values": {"formation_energy_eV_per_atom": -0.246, "energy_above_hull_meV_per_atom": 32, "band_gap_eV": 0.0, "states_at_fermi_level_per_eV_per_atom": 0.6, "unenhanced_sommerfeld_coefficient_mJ_per_K2_per_mol_of_atoms": 1.41, "density_g_per_cm3": 8.49, "volume_Å3_per_atom": 9.69, "magnetic_order_without_4f_moments": "ferromagnetic", "kind_of_order_is_decided_in_this_method": false, "net_moment_without_4f_moments_μB_per_formula_unit": 9.57, "dimensions_of_bonding": 3, "is_polar": false, "nearest_neighbours_Å": {"Co–B": 2.0, "Tm–B": 2.98}, "neighbours": {"Tm": "6 B at 2.98 Å and 18 Co (6 at 3.05 and 12 at 3.20 Å)", "Co1": "4 B (2 at 2.00 and 2 at 2.02 Å), 7 Co at 2.45 to 2.51 Å and 2 Tm at 3.20 Å", "Co2": "3 B (1 at 2.09 and 2 at 2.11 Å), 9 Co at 2.45 to 2.52 Å and 1 Tm at 3.05 Å [1 more B at 2.77 Å]", "B": "7 Co at 2.00 to 2.11 Å and 1 Tm at 2.98 Å [BCo₇Tm square antiprism]"}, "lowest_mixture_of_other_formulas": [{"formula": "TmCo4B4", "space_group": "P4_2/n", "share_of_atoms": 0.474, "formation_energy_eV_per_atom": -0.459, "structure_is_by_analogy": true}, {"formula": "Co", "share_of_atoms": 0.316}, {"formula": "CoB", "space_group": "Pnma", "share_of_atoms": 0.21, "formation_energy_eV_per_atom": -0.287, "structure_is_from": "the Materials Project"}], "energy_above_that_mixture_meV_per_atom": 32}, "structure": {"cell": {"a": 9.322, "c": 7.335}, "sites": [["Tm", "3a", 0, 0, 0], ["Co", "18g", 0.3678, 0, 0.5], ["Co", "18h", 0.0903, 0.9097, 0.3657], ["B", "18h", 0.1499, 0.8501, 0.6185]], "relaxed_in": "r²SCAN", "before_relaxation": {"source": "a calculated one from the Materials Project", "space_group": "R-3m", "cell": {"a": 9.325, "c": 7.333}, "sites": [["Tm", "3a", 0, 0, 0], ["Co", "18g", 0.3677, 0, 0.5], ["Co", "18h", 0.0903, 0.9097, 0.3656], ["B", "18h", 0.1497, 0.8503, 0.6187]]}}, "measured": ["The measured magnetic order is ferrimagnetic (quoted by Vallet-Simond et al., Journal of Applied Physics, 2024). The calculation holds the 4f electrons of Tm in the core, and so leaves out their moments.", "A real order can be non-collinear, or repeat over a longer distance than any of the few arrangements that are calculated."], "notes_on_the_results": {"notes": ["The formation energy is relative to hcp Tm (taken without spin, though weak 5d moments would lower that metal by about 25 meV per atom in r²SCAN with 4f frozen), ferromagnetic fcc Co (lower in r²SCAN than its usual form) and α-rhombohedral B.", "The relaxed crystal is itself among the listed phases, one from the Materials Project, and the Materials Project or the COD lists a sample in its space group.", "The magnetic order is undecided, since the lowest states are too close to rank with confidence."]}, "run_times": {"relaxation_and_ground_state": ["The learned potential PET-OMat, first guess at the structure, which DFT may not use (19 atoms): 10 s on 4 vCPUs (AMD EPYC).", "Our DFT code, r²SCAN single point, 2 runs (19 atoms): 18 s (275 k-points, light settings) and 20 s (4×4×4 k-mesh, spin-polarised) on 4 vCPUs (AMD EPYC).", "Our DFT code, r²SCAN single point, 12 runs (spin-polarised): from 13 s (19 atoms, 275 k-points, light settings) to 10 min (76 atoms, 256 k-points) on 16 vCPUs (AMD EPYC), summing to 18 min.", "Our DFT code, r²SCAN relaxation, 4 runs (spin-polarised): from 25 s (19 atoms, 208 k-points, 5 steps) to 4.7 min (76 atoms, 60 k-points, 6 steps) on 16 vCPUs (AMD EPYC), summing to 7.3 min.", "Our DFT code, r²SCAN single point, 3 runs (19 atoms, 275 k-points, spin-polarised, light settings): 27 s to 6.2 min each on 16 vCPUs (AMD EPYC), summing to 13 min.", "Our DFT code, r²SCAN single point, 2 runs (spin-polarised, light settings): 4.1 min (19 atoms, 275 k-points) and 58 min (76 atoms, 128 k-points) on 32 vCPUs.", "Our DFT code, r²SCAN single point, with its SCF unconverged (76 atoms, 128 k-points, spin-polarised, light settings): 30 min on 16 vCPUs (AMD EPYC).", "Our DFT code, r²SCAN single point with band energies (19 atoms, 1,024 k-points, bands at 164 k-points, spin-polarised): 63 s on 16 vCPUs (AMD EPYC).", "Together these used 52 vCPU-hours."]}}